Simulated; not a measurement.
{"material": "amorphous SiO₂/largely crystalline HfO₂ with an oxide layer of 75% Gd and 25% Sr", "family": "dipole layers between amorphous silica and largely crystalline hafnia", "design": {"dopant": "Sr", "codopant": "Gd", "share": 75}, "added_cations_1e14_per_cm2": {"Gd": 5.44, "Sr": 1.81}, "method": "Learned potentials made this structure. NEP89 quenched the two films, and PET-MAD relaxed them, and then, with every mass set to 25 u, melted the middle of the stack at 5000 K, held it at 3200 K for 4.5 ps, cooled it to 1400 K in 9 ps and then to 100 K, and relaxed it. r²SCAN in VASP at 420 eV (PAW, Γ point, dipole correction) then relaxed it for up to 12 steps, towards 0.12 eV/Å. Atoms tagged 0 stayed where the potentials put them, and those tagged 2 moved as one body. A threshold shift is the vacuum step of a blank, which is the same stack with a layer of HfO₂, less this stack's. The learned potential is poor for open 4f shells, so it melted Y in place of Gd, and only the DFT relaxation tells the two apart. There Gd is trivalent, with its 4f electrons held in the core, so their levels are left out of the gap. Our DFT code has no PAW file of Eu, Gd or Yb with 4f in the core, so VASP calculated these cells. The undoped ones are our DFT code's.", "check_against_measurements": "This method missed its check: for six elements, differences between mean shifts were 0.32 V off, where 0.25 was allowed and predicting no change gives 0.44. That supports a large change's direction, and not its size. The other quantities are unchecked. Measured with Gd alone, in other stacks: about −0.35 V from a cap of unknown dose, though +0.11 V without the gate's silicon overlayer (Caraveo-Frescas et al., Applied Physics Letters, 2012). Measured with Sr alone, in other stacks: the most negative of five caps of unknown dose (Kirsch et al., Applied Physics Letters, 2008), whose shifts were 0.25 to 0.6 V in size (Sivasubramani et al., VLSI Symposium 2007).", "limits": "There is no silicon channel, gate metal or fixed charge, and the layer was put at the interface by hand. The potentials have no explicit long-range electrostatics. PET-MAD's energies favour large dipoles more than r²SCAN's do, so it probably exaggerates differences between layers. The slab's free faces can set its gap. The melt's height is fixed by an assumed volume for each oxide, which the added thickness mostly repeats.", "note": "This is one small glass. Its step scatters from glass to glass by 0.6 to 1.2 V, depending on the layer, so only the mean of many is a prediction. A state's shares are of its weight inside VASP's PAW spheres, and another division would give other shares.", "zero_of_the_shifts": "The blank only adds HfO₂ to HfO₂, which should shift nothing, yet its vacuum step lies 0.26 ± 0.05 V from that of the stack with no layer, for an unknown cause. So the zero of these shifts is unsure by about that much, and those from the blank were mostly more negative than the measured ones.", "threshold_shift_of_all_cells_V": {"mean": -0.618, "standard_error": 0.074, "cells": 128, "mean_from_the_stack_with_no_layer": -0.353}, "r2SCAN": {"vacuum_step_hafnia_less_silica_eV": -1.185, "slab_gap_eV": 4.081, "highest_filled_state_shares": {"O": 0.93, "Si": 0.0, "Hf": 0.06, "Gd": 0.01, "Sr": 0.0}, "lowest_empty_state_shares": {"O": 0.18, "Si": 0.0, "Hf": 0.78, "Gd": 0.04, "Sr": 0.0}, "threshold_shift_V": 0.234, "largest_force_left_eV_per_angstrom": 0.359, "dopants": {"Gd": {"effective_coordination_number": 5.28, "oxygen_bond_angstrom": 2.296, "share_of_its_oxygens_on_Si": 0.27, "share_of_its_oxygens_on_Hf": 0.77}, "Sr": {"effective_coordination_number": 4.48, "oxygen_bond_angstrom": 2.465, "share_of_its_oxygens_on_Si": 0.7, "share_of_its_oxygens_on_Hf": 0.6}}, "Si_O_Si_bridges": 41, "oxygens_on_one_Si": 14, "O_O_bonds": 0}, "structure_from_the_learned_potentials": {"cell_angstrom": [10.5, 10.5, 29.0], "elements": "O O O O Si O O Si O O O Si O O Si O O Si O O O O O O O O O O Si O Si O Si O O Si O Si O O O O Si O Si O O Si O O Si Si Si O O Si O O O O O Si Si O Si Si O Si Si Si O O O O O O O O O O Hf Hf Hf Hf Hf O Hf O O Hf Hf O O O O O O O O Hf O O O Hf Hf O Hf O O Hf Hf O Hf O O Hf O O O O O O Hf O O Hf Hf Hf O O Hf Hf Hf O Hf O O O O O O O O O O O Gd Gd O O O Gd Sr O Gd O O Gd Sr O O O Gd", "tags": "0100001010110000100011001011011001110111011010101010100011111110001101102121212122212111221212222211221212211112222121111221121121112222111112211111111111111111111", "positions_angstrom": [[1.927, 1.31, 7.631], [6.88, 8.731, 13.443], [3.949, 4.829, 5.86], [0.362, 1.265, 5.51], [1.901, 1.433, 5.998], [4.692, 8.739, 5.376], [7.432, 6.52, 12.022], [2.369, 4.428, 5.99], [1.704, 0.999, 12.554], [0.579, 6.617, 7.434], [0.905, 3.772, 11.871], [6.271, 7.329, 12.904], [9.398, 4.539, 7.211], [5.057, 4.369, 8.061], [8.849, 8.543, 6.056], [2.846, 0.21, 5.484], [10.436, 7.887, 10.023], [0.757, 1.27, 8.748], [10.086, 7.746, 5.335], [2.122, 8.178, 5.855], [0.533, 8.801, 12.449], [6.436, 4.88, 10.325], [7.41, 8.107, 5.423], [7.438, 3.297, 8.436], [5.499, 2.554, 9.91], [5.612, 6.641, 6.67], [4.568, 8.048, 9.605], [2.371, 7.359, 10.995], [5.364, 5.053, 6.63], [8.907, 4.381, 11.017], [4.874, 1.254, 10.579], [6.166, 9.104, 7.494], [8.04, 3.655, 6.959], [3.278, 1.554, 10.586], [0.32, 5.104, 9.544], [8.945, 8.038, 9.273], [9.86, 1.13, 7.943], [8.36, 4.632, 16.805], [3.243, 9.669, 11.408], [0.284, 2.559, 9.705], [2.357, 2.89, 5.437], [8.154, 9.194, 9.989], [7.828, 5.621, 10.73], [6.804, 4.389, 6.149], [2.234, 0.43, 11.132], [1.598, 4.3, 7.446], [4.873, 7.664, 12.092], [5.981, 8.136, 6.186], [9.482, 8.334, 14.741], [1.528, 5.65, 5.235], [3.778, 8.163, 11.03], [9.491, 1.085, 6.356], [6.092, 3.805, 9.17], [8.904, 10.156, 5.904], [3.611, 9.394, 7.682], [0.962, 7.053, 5.917], [5.459, 1.204, 12.107], [0.396, 6.267, 12.206], [8.308, 6.53, 9.502], [1.168, 0.188, 9.913], [2.59, 5.34, 13.56], [0.22, 9.112, 14.044], [1.112, 5.033, 12.972], [8.875, 8.168, 7.63], [4.966, 9.235, 8.573], [0.256, 5.11, 7.949], [0.157, 4.428, 14.134], [10.425, 3.899, 10.546], [3.306, 9.262, 6.082], [0.793, 7.602, 11.359], [5.273, 0.017, 9.574], [8.444, 2.309, 6.136], [2.547, 6.431, 23.703], [9.488, 10.064, 20.106], [2.543, 1.182, 23.705], [7.105, 8.579, 16.797], [6.045, 8.871, 23.761], [5.793, 9.986, 20.204], [4.292, 1.221, 21.751], [6.615, 7.688, 19.298], [9.546, 5.06, 22.231], [4.295, 2.474, 23.335], [0.796, 7.723, 23.333], [0.169, 2.009, 13.639], [7.794, 7.724, 23.333], [9.876, 2.204, 19.506], [3.09, 9.042, 16.36], [1.155, 3.147, 17.843], [7.794, 1.224, 21.75], [0.795, 2.473, 23.334], [1.211, 2.983, 19.877], [2.546, 8.872, 23.765], [6.235, 1.752, 18.967], [0.797, 3.945, 21.945], [0.791, 1.223, 21.749], [2.546, 3.623, 23.763], [9.544, 6.428, 23.703], [7.792, 6.474, 21.748], [4.603, 9.077, 17.881], [4.189, 5.448, 14.89], [6.043, 6.43, 23.703], [9.545, 3.619, 23.756], [1.999, 2.605, 14.66], [2.548, 10.31, 22.236], [5.734, 7.238, 17.326], [6.045, 1.181, 23.705], [6.045, 5.06, 22.232], [6.682, 1.442, 15.001], [8.853, 2.176, 12.832], [8.309, 6.582, 19.526], [4.678, 2.571, 19.927], [7.795, 9.197, 21.945], [6.045, 10.31, 22.235], [9.546, 8.868, 23.756], [6.046, 3.622, 23.76], [9.935, 1.6, 17.552], [4.293, 6.471, 21.746], [9.684, 7.794, 18.883], [5.121, 5.272, 16.783], [2.452, 4.68, 19.955], [5.984, 4.187, 20.202], [4.295, 3.945, 21.946], [4.295, 7.722, 23.333], [0.723, 0.187, 17.946], [2.599, 9.48, 20.15], [7.796, 2.474, 23.334], [4.388, 8.586, 19.796], [3.429, 5.068, 18.164], [4.295, 9.195, 21.946], [2.756, 1.9, 19.911], [1.045, 3.841, 15.938], [0.736, 9.274, 19.292], [9.547, 10.31, 22.233], [0.799, 9.196, 21.946], [2.546, 5.06, 22.233], [7.795, 3.946, 21.944], [9.91, 4.992, 16.637], [4.273, 6.721, 18.842], [1.804, 8.295, 17.805], [1.528, 8.834, 14.981], [3.756, 0.211, 15.56], [9.546, 1.178, 23.706], [0.794, 6.471, 21.748], [4.223, 7.479, 15.814], [7.688, 5.892, 17.67], [8.138, 3.266, 17.695], [7.804, 9.85, 15.247], [6.027, 2.741, 16.749], [5.772, 6.183, 13.956], [9.263, 4.928, 20.112], [7.497, 4.23, 15.501], [7.083, 3.091, 13.7], [7.778, 10.456, 11.786], [4.226, 3.246, 18.093], [3.784, 1.546, 13.973], [10.136, 2.293, 15.661], [10.061, 0.119, 14.056], [7.543, 9.793, 18.892], [0.046, 7.275, 16.559], [8.401, 0.416, 17.214], [4.83, 3.483, 14.65], [2.444, 5.274, 16.41], [7.896, 2.983, 19.909]]}, "structure_after_r2SCAN": {"cell_angstrom": [10.5, 10.5, 29.0], "elements": "O O O O Si O O Si O O O Si O O Si O O Si O O O O O O O O O O Si O Si O Si O O Si O Si O O O O Si O Si O O Si O O Si Si Si O O Si O O O O O Si Si O Si Si O Si Si Si O O O O O O O O O O Hf Hf Hf Hf Hf O Hf O O Hf Hf O O O O O O O O Hf O O O Hf Hf O Hf O O Hf Hf O Hf O O Hf O O O O O O Hf O O Hf Hf Hf O O Hf Hf Hf O Hf O O O O O O O O O O O Gd Gd O O O Gd Sr O Gd O O Gd Sr O O O Gd", "tags": "0100001010110000100011001011011001110111011010101010100011111110001101102121212122212111221212222211221212211112222121111221121121112222111112211111111111111111111", "positions_angstrom": [[1.927, 1.31, 7.631], [6.496, 8.356, 13.404], [3.949, 4.829, 5.86], [0.362, 1.265, 5.51], [1.901, 1.433, 5.998], [4.692, 8.739, 5.376], [7.35, 6.388, 11.925], [2.369, 4.428, 5.99], [1.514, 0.602, 12.452], [0.579, 6.617, 7.434], [0.661, 3.564, 12.001], [6.044, 6.93, 12.793], [9.398, 4.539, 7.211], [5.057, 4.369, 8.061], [8.849, 8.543, 6.056], [2.846, 0.21, 5.484], [10.293, 7.701, 9.898], [0.757, 1.27, 8.748], [10.086, 7.746, 5.335], [2.122, 8.178, 5.855], [0.475, 8.554, 12.242], [6.354, 4.67, 10.376], [7.41, 8.107, 5.423], [7.438, 3.297, 8.436], [5.288, 2.45, 9.692], [5.612, 6.641, 6.67], [4.606, 7.97, 9.52], [2.272, 7.188, 10.656], [5.364, 5.053, 6.63], [8.828, 4.254, 10.956], [4.824, 1.209, 10.542], [6.166, 9.104, 7.494], [8.04, 3.655, 6.959], [3.222, 1.373, 10.722], [0.306, 4.993, 9.549], [8.799, 7.881, 9.224], [9.86, 1.13, 7.943], [8.115, 4.034, 16.631], [3.203, 9.422, 11.339], [0.318, 2.478, 9.756], [2.357, 2.89, 5.437], [7.95, 8.968, 9.965], [7.742, 5.463, 10.668], [6.804, 4.389, 6.149], [2.171, 0.159, 11.051], [1.598, 4.3, 7.446], [4.653, 7.217, 11.959], [5.981, 8.136, 6.186], [9.281, 7.854, 14.392], [1.528, 5.65, 5.235], [3.7, 7.916, 10.869], [9.491, 1.085, 6.356], [6.037, 3.704, 9.137], [8.904, 10.156, 5.904], [3.611, 9.394, 7.682], [0.962, 7.053, 5.917], [5.494, 1.208, 12.021], [0.405, 6.044, 12.022], [8.176, 6.347, 9.393], [1.166, 0.056, 9.78], [2.63, 5.049, 13.287], [0.055, 8.679, 13.829], [1.06, 4.89, 12.959], [8.875, 8.168, 7.63], [4.966, 9.235, 8.573], [0.256, 5.11, 7.949], [0.216, 4.764, 14.325], [10.361, 3.806, 10.568], [3.306, 9.262, 6.082], [0.728, 7.369, 11.152], [5.257, -0.062, 9.627], [8.444, 2.309, 6.136], [2.344, 5.721, 23.429], [9.348, 9.423, 19.871], [2.34, 0.472, 23.432], [6.937, 7.963, 16.612], [5.842, 8.161, 23.488], [5.622, 9.321, 19.963], [4.089, 0.511, 21.478], [6.387, 7.021, 19.091], [9.343, 4.35, 21.958], [4.093, 1.764, 23.062], [0.594, 7.013, 23.06], [-0.051, 1.518, 13.468], [7.591, 7.014, 23.059], [9.695, 1.546, 19.212], [2.902, 8.505, 16.155], [0.967, 2.546, 17.618], [7.592, 0.514, 21.477], [0.593, 1.763, 23.06], [0.988, 2.339, 19.629], [2.343, 8.162, 23.491], [5.928, 1.113, 18.749], [0.594, 3.235, 21.672], [0.588, 0.512, 21.476], [2.343, 2.913, 23.489], [9.341, 5.718, 23.43], [7.59, 5.763, 21.475], [4.39, 8.49, 17.648], [4.044, 4.975, 14.72], [5.841, 5.72, 23.43], [9.343, 2.909, 23.483], [1.696, 2.32, 14.392], [2.345, 9.6, 21.963], [5.546, 6.646, 17.147], [5.842, 0.471, 23.432], [5.842, 4.35, 21.959], [6.504, 0.908, 14.735], [8.711, 1.823, 12.604], [8.092, 5.905, 19.293], [4.398, 1.967, 19.676], [7.592, 8.487, 21.672], [5.842, 9.6, 21.962], [9.343, 8.158, 23.483], [5.843, 2.912, 23.486], [9.779, 1.046, 17.266], [4.09, 5.761, 21.473], [9.409, 7.176, 18.63], [4.936, 4.721, 16.618], [2.299, 3.991, 19.734], [5.766, 3.569, 19.939], [4.092, 3.234, 21.672], [4.092, 7.012, 23.06], [0.479, -0.447, 17.641], [2.382, 8.845, 19.878], [7.593, 1.764, 23.06], [4.196, 7.973, 19.551], [3.268, 4.476, 17.954], [4.092, 8.485, 21.673], [2.512, 1.241, 19.656], [0.803, 3.428, 15.798], [0.54, 8.634, 18.992], [9.344, 9.6, 21.96], [0.596, 8.486, 21.673], [2.343, 4.349, 21.959], [7.592, 3.236, 21.671], [9.67, 4.401, 16.646], [4.029, 6.155, 18.611], [1.575, 7.674, 17.511], [1.335, 8.343, 14.774], [3.485, -0.257, 15.403], [9.343, 0.468, 23.432], [0.591, 5.761, 21.475], [4.044, 6.947, 15.588], [7.403, 5.268, 17.479], [7.893, 2.634, 17.452], [7.618, 9.335, 15.105], [5.807, 2.115, 16.525], [5.639, 5.66, 13.74], [9.065, 4.262, 19.861], [7.306, 3.716, 15.28], [6.807, 2.643, 13.431], [7.531, 10.101, 11.819], [3.99, 2.636, 17.849], [3.507, 1.139, 13.82], [9.893, 1.916, 15.403], [9.876, -0.322, 13.927], [7.428, 9.109, 18.692], [-0.184, 6.661, 16.165], [8.2, -0.097, 17.042], [4.607, 2.987, 14.515], [2.313, 4.723, 16.228], [7.655, 2.236, 19.653]]}, "run_times": ["melt and quench of 2 cells with the learned potential PET-MAD, 64 runs (163 atoms): 2,127 to 6,183 s each on 4 vCPUs (AMD EPYC, Intel Xeon).", "r²SCAN relaxation in VASP, 128 runs (163 atoms): 764 to 6,133 s each on 16 vCPUs (AMD EPYC, Intel Xeon).", "HSE06 single point in VASP, 4 runs (163 atoms): 1,410 to 1,821 s each on 16 vCPUs (AMD EPYC, Intel Xeon)."]}